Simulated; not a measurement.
{"formula": "BaCdSbI", "space_group": "R-3m", "property": "effective masses", "method": {"name": "r²SCAN+rVV10 without spin–orbit coupling or phonons, as the bare bands' conductivity masses, averaged over each edge's carriers at 300 K", "program": "The DFT code and BoltzTraP2 26.3.1", "known_error": "In our tests against HSE06 with spin–orbit coupling, r²SCAN's mean masses were 8% off for the electrons of 12 semiconductors and 13% off for the holes of nine, which were mostly too light."}, "notes": ["A carrier's mass is the harmonic mean over directions.", "The distance to the next band is the least at one k-point, among the states within 0.1 eV of the edge.", "Spin–orbit coupling on its heavy atoms can change the masses markedly.", "Spin–orbit coupling splits a degenerate valence top, and can make the holes' density-of-states mass lighter.", "Values are capped at 50 mₑ. A heavier mass is only rough, and the interpolation's noise can make it far too light.", "Coordinates of k are in the reciprocal axes of the conventional cell.", "The remaining notes are on the crystal's structure and ground state.", "The ground state's two gaps alone don't show whether spin–orbit coupling has inverted the bands.", "With spin–orbit coupling a gap in r²SCAN+rVV10 is usually too narrow, unless the bands are inverted, so it needn't be nearer the real one than the gap without."], "caution": "The crystal's structure or ground state is in some doubt; see the notes after the results.", "values": {"electron_mass_mₑ": 0.11, "electron_masses_by_direction_mₑ": {"in the ab plane": 0.076, "along c": "over 50"}, "electron_density_of_states_mass_mₑ": 0.34, "effective_density_of_conduction_states_at_300_K_per_cm3": 4.9e+18, "conduction_bottom_at": "zone-boundary point k = (0, 0, 1.5)", "distance_to_the_next_conduction_band_eV": 1.16, "hole_mass_mₑ": 0.8, "hole_masses_by_direction_mₑ": {"in the ab plane": 0.54, "along c": 44}, "hole_density_of_states_mass_mₑ": 1.8, "effective_density_of_valence_states_at_300_K_per_cm3": 5.9e+19, "valence_top_at": "Γ", "distance_to_the_next_valence_band_eV": 0.0}, "structure": {"cell": {"a": 4.847, "c": 45.578}, "sites": [["Ba", "6c", 0, 0, 0.0883], ["Cd", "6c", 0, 0, 0.3099], ["Sb", "6c", 0, 0, 0.375], ["I", "6c", 0, 0, 0.2025]], "relaxed_in": "r²SCAN+rVV10", "starting_structure": "a calculated one from the Alexandria database"}, "ground_state": {"method": "r²SCAN+rVV10", "program": "dft", "energy_above_hull_meV_per_atom": 51, "magnetic_order": "none"}, "notes_on_the_results": {"notes": ["The conduction band comes within 0.02 eV of its bottom at Γ too.", "Electrons, whose edge lies at the zone-boundary point k = (0, 0, 1.5): 0.076 mₑ in the ab plane and 1600 along c, with a harmonic mean of 0.11. Their band comes within 0.02 eV of that edge at Γ, where the gap counts as direct. Their density-of-states mass, with all bands and valleys, is 0.34 mₑ. At the edge's own wavevector, the next band lies 1.31 eV higher. Among the states within 0.1 eV of the edge, that vertical distance falls to about 1.16 eV.", "Two bands meet at the valence top, to within 5 meV.", "The remaining notes are on the crystal's structure and ground state.", "In r²SCAN+rVV10, a gap as narrow as this crystal's is often half the real one, or less."]}, "run_times": {"this_property": ["r²SCAN+rVV10 single point with band energies (8 atoms, 100 k-points, bands at 24 k-points): 28 s on 4 vCPUs (Intel Xeon).", "r²SCAN+rVV10 single point with band energies, 5 runs (8 atoms, 100 k-points): from 7 s (bands at 71 k-points) to 48 s (bands at 320 k-points) on 16 vCPUs, summing to 1.8 min.", "BoltzTraP2, band interpolation and Boltzmann transport (8 atoms, 4 bands, 311 irreducible k-points): 9 s on 4 vCPUs (AMD EPYC).", "Together these used 32 vCPU-minutes."]}}